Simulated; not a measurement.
{"formula": "HfZrO4", "space_group": "P-1", "property": "a dopant's or impurity's charge states, levels and formation energy", "of": {"defect": "Zn on Zr's site"}, "series": ["Guests on Zr's site in HfZrO4 (P-1)", "Zn on Zr's site in different crystals"], "results": {"r²SCAN": {"method": {"name": "r²SCAN supercell at one k-point, searched from several starting structures in PBEsol, corrected for its size, and set against HSE06's band edges, with the energies of the states that are stable or nearly so from a larger supercell of 144 atoms", "program": "VASP 6.6.1 for the supercells and the alignment of the band edges, and our DFT code for the host's permittivities, gap in HSE06 and competing phases, with our own scripts for the search, the relaxations and the size correction", "known_error": "As it's run here, against 16 measured levels of s and p elements on a site (12 in Si or Ge), this method was 0.09 eV off on average, or 7% of the gap (34% at worst), where guessing mid-gap is 31% off. That passed our mark. It gave no value for 2 more. The tests of the method as it's run here weren't blind: the calculation, and our rules for which values count, were refined after results on those cases had been seen, though nothing was fitted to them. Localised holes have come out as much as 0.8 eV too deep, which for Zn in Ga₂O₃ was 108% of the measured depth. Formation energies were checked only for 8 interstitial 3d metals in Si, and were 0.43 eV (16%) from measured ones on average, and mostly too low.", "formation_energies": "They are VASP's, all lowered by 0.02 eV, which is our DFT code's difference from it on single points at a charge of −2, each with its own elements. That is because VASP's PAW files here are lighter. At a charge of +2 the shifted energy still lies about 0.15 eV above our DFT code's."}, "values": {"host_band_gap_in_HSE06_eV": 5.38, "stable_charges": [2, 1, 0, -1, -2], "further_charges_may_be_stable": true, "transition_levels": [{"charges": "+2/+1", "above_valence_band_eV": 0.74, "below_conduction_band_eV": 4.64}, {"charges": "+1/0", "above_valence_band_eV": 0.94, "below_conduction_band_eV": 4.44}, {"charges": "0/-1", "rests_on": "the carrier's orbital in the distorted cell without it, which avoids self-interaction", "above_valence_band_eV": 1.17, "below_conduction_band_eV": 4.21}, {"charges": "-1/-2", "rests_on": "the carrier's orbital in the distorted cell without it, which avoids self-interaction", "above_valence_band_eV": 1.28, "below_conduction_band_eV": 4.1, "kind": "hole localised at the defect"}], "formation_energy_with_fermi_level_at_valence_band_top_eV": {"+2": 2.05, "+1": 2.79, "0": 3.73, "-1": 4.91, "-2": 6.18}, "formation_energy_with_fermi_level_in_mid_gap_eV": 0.8, "growth_for_these_energies": {"favours_the_defect": "most", "chemical_potentials_from_elements_at_0_K_eV": {"Zn": -2.18, "Zr": -9.04}, "in_equilibrium_with": ["O₂ gas at 1000 K and 1 bar", "solid ZnO from the Materials Project", "solid ZrO₂ from the Materials Project"]}, "unpaired_electrons": {"+2": 0, "+1": 1, "0": 0, "-1": 1, "-2": 0}, "capture_of_a_carrier": {"charge_before": -1, "captures": "electron", "zero_phonon_line_eV": 4.1, "relaxation_energy_eV": 1.22, "mean_phonon_energy_meV": 48, "huang_rhys_factor": 25.5, "classical_barrier_to_nonradiative_capture_eV": 1.69, "emission_peak_if_radiative_eV": 2.88, "emission_width_at_300_K_eV": 0.67}}, "bader_charges": {"method": "Bader's partition of r²SCAN's density in our DFT code, on VASP's structures and spins, in units of e. They are usually much smaller than formal charges.", "by_the_cell's_charge": {"+2": {"guest": 1.37, "atom_that_it_replaces": 2.69, "nearest_neighbours": [{"element": "O", "count": 5, "mean_charge": -1.12, "in_the_perfect_crystal": -1.37}]}, "+1": {"guest": 1.39, "atom_that_it_replaces": 2.69, "nearest_neighbours": [{"element": "O", "count": 6, "mean_charge": -1.17, "in_the_perfect_crystal": -1.36}]}, "0": {"guest": 1.41, "atom_that_it_replaces": 2.69, "nearest_neighbours": [{"element": "O", "count": 7, "mean_charge": -1.17, "in_the_perfect_crystal": -1.36}]}, "−2": {"guest": 1.4, "atom_that_it_replaces": 2.69, "nearest_neighbours": [{"element": "O", "count": 6, "mean_charge": -1.34, "in_the_perfect_crystal": -1.35}]}}}, "second_code": {"method": "Our DFT code repeated the stable states in r²SCAN as single points on VASP's structures and spins, with its own PAW files and its own energies of the elements. It then searched each for a lower electronic state, with the spin free and the atoms held. The structures, the band edges, any change in a larger supercell and any hydrogen-like estimate are taken from the first calculation, so those aren't checked. For a localised carrier only the closed shell at its structure was repeated, since its energy is taken from that.", "levels_above_valence_band": {"(+2/+1)": {"VASP_eV": 0.74, "dft_eV": 0.75, "difference_as_percent_of_the_gap": 0.2}, "(+1/0)": {"VASP_eV": 0.94, "dft_eV": 1.02, "difference_as_percent_of_the_gap": 1.5}, "(0/−1)": {"VASP_eV": 1.17, "dft_eV": 1.22, "difference_as_percent_of_the_gap": 0.9}, "(−1/−2)": {"VASP_eV": 1.28, "dft_eV": 1.29, "difference_as_percent_of_the_gap": 0.1}}, "formation_energy_from_the_elements_in_mid_gap": {"VASP_eV": 7.68, "dft_eV": 7.66, "difference_as_percent": -0.2}, "search_by_charge": {"+2": "It found no state more than 0.05 eV lower.", "+1": "It found no state more than 0.05 eV lower.", "0": "It found no state more than 0.05 eV lower.", "−2": "It found no state more than 0.05 eV lower."}}, "g0w0": {"method": "Our DFT code ran G₀W₀ from r²SCAN, without spin–orbit coupling, on the host's own cell, with a k-mesh of 3×3×3, and on the defect's closed shells, with the supercell's 72 sites and one k-point. A closed shell's quasiparticle gives the level with the atoms held, and our own code corrects that for the cell's size, taking its charge as a point. VASP's energy of the relaxation that follows is added where an electron leaves, and subtracted where one arrives. A level that takes several electrons at once is the mean of its steps. These levels weren't converged in the cell's size or checked against measurements, and a d or f level can depend strongly on the functional from which G₀W₀ starts.", "host's_gap_eV": 5.74, "levels": {"(+2/+1)": {"r²SCAN's_level_as_percent_of_HSE06's_gap": 14, "G₀W₀'s_level_above_its_valence_band_eV": 1.01, "as_percent_of_its_gap": 18, "steps": [{"from_charge": 2, "to_charge": 1, "G₀W₀'s_level_with_the_atoms_held_eV": 4.45, "r²SCAN's_relaxation_energy_eV": 3.44}]}, "(+1/0)": {"r²SCAN's_level_as_percent_of_HSE06's_gap": 17, "no_value_in_G₀W₀": "Some of the charge went to a band."}}}}, "HSE06": {"method": {"name": "HSE06 supercell at one k-point, with the atoms relaxed from where r²SCAN left them after a search in PBEsol, and also from where the other hybrid did, and corrected for its size, with r²SCAN's changes of energy in a larger supercell of 144 atoms", "program": "Our DFT code, after the semilocal runs in VASP 6.6.1, with our own scripts for the search, the relaxations and the size correction", "known_error": "As it's run here, against 18 measured levels of s and p elements on a site (13 in Si or Ge), this method was 0.08 eV off on average, or 9% of the gap (36% at worst), and mostly too high, where guessing mid-gap is 32% off. That passed our mark. The tests of the method as it's run here weren't blind: the calculation, and our rules for which values count, were refined after results on those cases had been seen, though nothing was fitted to them. It usually binds a localised hole less deeply than the study in r²SCAN does."}, "values": {"host_band_gap_eV": 5.45, "stable_charges": [2, 1, 0, -2], "transition_levels": [{"charges": "+2/+1", "above_valence_band_eV": 0.99, "below_conduction_band_eV": 4.46}, {"charges": "+1/0", "above_valence_band_eV": 1.06, "below_conduction_band_eV": 4.39}, {"charges": "0/-2", "above_valence_band_eV": 1.38, "below_conduction_band_eV": 4.07}]}}, "DD-RSH-CAM": {"method": {"name": "DD-RSH-CAM supercell at one k-point, with the atoms relaxed from where r²SCAN left them after a search in PBEsol, and corrected for its size, with r²SCAN's changes of energy in a larger supercell of 144 atoms", "program": "Our DFT code, after the semilocal runs in VASP 6.6.1, with our own scripts for the search, the relaxations and the size correction", "known_error": "As it's run here, against 16 measured levels of s and p elements on a site (13 in Si or Ge), this method was 0.10 eV off on average, or 10% of the gap (42% at worst), and mostly too high, where guessing mid-gap is 31% off. That passed our mark. It gave no value for 2 more. The tests of the method as it's run here weren't blind: the calculation, and our rules for which values count, were refined after results on those cases had been seen, though nothing was fitted to them. Localised holes have come out over 1 eV too deep, which for Li in MgO is over 150% of the measured depth."}, "values": {"host_band_gap_eV": 6.53, "stable_charges": [2, 1, 0, -2], "further_charges_may_be_stable": true, "transition_levels": [{"charges": "+2/+1", "above_valence_band_eV": 1.69, "below_conduction_band_eV": 4.84}, {"charges": "+1/0", "above_valence_band_eV": 1.84, "below_conduction_band_eV": 4.68}, {"charges": "0/-2", "above_valence_band_eV": 2.08, "below_conduction_band_eV": 4.45}]}}}, "agreement": "The functionals r²SCAN, HSE06 and DD-RSH-CAM agree that this defect can turn positive (a donor level) or negative (an acceptor level), but not on its charges: in r²SCAN it is stable at a charge of +2, +1, 0, −1 and −2; in HSE06 and DD-RSH-CAM at +2, +1, 0 and −2. A level counts here however deep it is, and needn't dope the crystal. Further charges may be stable in r²SCAN and DD-RSH-CAM. Of the levels that can be compared, (+2/+1) differs most: r²SCAN, HSE06 and DD-RSH-CAM put it 14%, 18% and 26% of the way up their gaps, and differ by 12% of the gap. These results aren't independent: the hybrids start from r²SCAN's structures and spins, or from each other's, and try no other charge, and r²SCAN takes HSE06's band edges.", "formation_energy_from_the_elements_in_mid_gap": {"about": "The guest comes from its element at 0 K, and any atom that it replaces returns to its own, so no compound limits their chemical potentials. The Fermi level is in the middle of HSE06's gap, and each method has its own lowest charge there. The elements have r²SCAN's structures and magnetic orders in each method, but for weak moments and moves worth under 0.05 eV, and any change that r²SCAN found in a larger supercell is added in each. Unless it's noted otherwise, the r²SCAN and rev-vdW-DF2 values are VASP's, shifted by our DFT code's difference from it on single points in r²SCAN. The HSE06 value comes from the same code and supercells as its levels, with no dispersion forces. The rev-vdW-DF2 value comes from single points in VASP on r²SCAN's structures and spins, at each charge within 0.5 eV of the lowest in r²SCAN. HSE06's and rev-vdW-DF2's formation energies haven't been checked against measurements. HSE06's value rests on elemental Zr, and a hybrid is poorly suited to a metal with partly filled d bands.", "r²SCAN": {"program": "VASP, shifted towards our DFT code", "charge": -2, "energy_eV": 7.66}, "HSE06": {"program": "our DFT code", "charge": -2, "energy_eV": 7.67, "by_charge_with_fermi_level_at_valence_band_top_eV": {"+2": 8.31, "+1": 9.31, "0": 10.37, "−2": 13.12}}, "rev-vdW-DF2": {"program": "VASP, shifted towards our DFT code", "charge": -2, "energy_eV": 7.32}, "agreement": {"on_the_sign": "they agree", "spread_eV": 0.35, "spread_as_percent_of_the_mean_size": 5}}, "explaining_quantities": {"about": "These are for the first supercell, and the charges that came out stable, except those whose energy is only an estimate. Each functional relaxes from the last one's structure, and stops once it's predicted to gain under 8 meV more (16 in r²SCAN, after its first step), so distances may be a few hundredths of an Å off its own minimum, or still the last one's. One k-point can split bonds that should be equal, by as much as 6% for a soft centre in a narrow gap, and so a splitting of that size doesn't show a real distortion. A guest's move off its site may be false too. Orbitals are Kohn–Sham ones at the supercell's one k-point, which misses the band edges, and count from that functional's own valence-band top with no correction for the cell's charge, so they aren't transition levels. The nearest atoms needn't all be bonded.", "host_band_edges_on_r²SCAN's_structure_with_the_mean_potentials_aligned": {"r²SCAN": {"valence_band_top_eV": 0.0, "conduction_band_bottom_eV": 4.29}, "HSE06": {"valence_band_top_eV": -0.7, "conduction_band_bottom_eV": 4.68}}, "host_static_permittivity_in_r²SCAN_principal_values": [15.5, 19.6, 21.4], "r²SCAN": {"moments_and_shares": "within VASP's atomic spheres", "nearest_atoms_of_the_replaced_atom_Å": {"O": [2.06, 2.07, 2.15, 2.16, 2.18, 2.26, 2.27]}, "by_charge": {"+2": {"nearest_atoms_Å": {"O": [1.95, 1.98, 2.01, 2.04, 2.05, 2.68, 2.71]}, "guest_off_its_site_Å": 0.83, "largest_move_of_a_host_atom_Å": 1.57, "the_cell's_moment_μB": 0, "highest_filled_orbital": {"eV": 0.05, "percent_on_the_guest": 23}, "lowest_empty_orbital": {"eV": 3.0, "percent_on_the_guest": 1}}, "+1": {"nearest_atoms_Å": {"O": [2.0, 2.01, 2.04, 2.05, 2.2, 2.34, 2.56]}, "guest_off_its_site_Å": 0.53, "largest_move_of_a_host_atom_Å": 1.31, "the_cell's_moment_μB": 1, "moment_on_the_guest_μB": 0.01, "highest_filled_orbital": {"eV": -0.04, "percent_on_the_guest": 3}, "lowest_empty_orbital": {"eV": 1.14, "percent_on_the_guest": 2}}, "0": {"nearest_atoms_Å": {"O": [2.0, 2.01, 2.1, 2.15, 2.39, 2.39, 2.41]}, "guest_off_its_site_Å": 0.3, "largest_move_of_a_host_atom_Å": 0.86, "the_cell's_moment_μB": 0, "highest_filled_orbital": {"eV": 0.19, "percent_on_the_guest": 4}, "lowest_empty_orbital": {"eV": 3.79, "percent_on_the_guest": 0}}, "-1": {"nearest_atoms_Å": {"O": [2.0, 2.12, 2.16, 2.18, 2.2, 2.32, 2.61]}, "guest_off_its_site_Å": 0.22, "largest_move_of_a_host_atom_Å": 0.18, "percent_of_the_trapped_carrier_on_the_guest": 1}, "-2": {"no_atom_moved_in_this_functional": true, "nearest_atoms_Å": {"O": [2.01, 2.04, 2.19, 2.2, 2.34, 2.38, 2.54]}, "guest_off_its_site_Å": 0.14, "largest_move_of_a_host_atom_Å": 0.18, "the_cell's_moment_μB": 0, "highest_filled_orbital": {"eV": 0.09, "percent_on_the_guest": 9}, "lowest_empty_orbital": {"eV": 4.52, "percent_on_the_guest": 0}}}}, "HSE06": {"moments_and_shares": "Hirshfeld's and Voronoi's, in our DFT code", "nearest_atoms_of_the_replaced_atom_Å": {"O": [2.05, 2.06, 2.14, 2.16, 2.17, 2.26, 2.27]}, "by_charge": {"+2": {"nearest_atoms_Å": {"O": [1.95, 1.98, 2.02, 2.04, 2.05, 2.67, 2.68]}, "guest_off_its_site_Å": 0.82, "largest_move_of_a_host_atom_Å": 1.6, "the_cell's_moment_μB": 0, "highest_filled_orbital": {"eV": -0.07, "percent_on_the_guest": 9}, "lowest_empty_orbital": {"eV": 5.25, "percent_on_the_guest": 1}}, "+1": {"nearest_atoms_Å": {"O": [2.01, 2.04, 2.04, 2.05, 2.23, 2.36, 2.59]}, "guest_off_its_site_Å": 0.54, "largest_move_of_a_host_atom_Å": 1.38, "the_cell's_moment_μB": 1, "moment_on_the_guest_μB": 0.01, "highest_filled_orbital": {"eV": -0.04, "percent_on_the_guest": 1}, "lowest_empty_orbital": {"eV": 2.79, "percent_on_the_guest": 1}}, "0": {"nearest_atoms_Å": {"O": [2.0, 2.01, 2.09, 2.16, 2.4, 2.4, 2.42]}, "guest_off_its_site_Å": 0.3, "largest_move_of_a_host_atom_Å": 0.87, "the_cell's_moment_μB": 0, "highest_filled_orbital": {"eV": 0.2, "percent_on_the_guest": 2}, "lowest_empty_orbital": {"eV": 5.46, "percent_on_the_guest": 0}}, "-2": {"nearest_atoms_Å": {"O": [2.0, 2.04, 2.19, 2.19, 2.34, 2.38, 2.54]}, "guest_off_its_site_Å": 0.13, "largest_move_of_a_host_atom_Å": 0.19, "the_cell's_moment_μB": 0, "highest_filled_orbital": {"eV": 0.04, "percent_on_the_guest": 2}, "lowest_empty_orbital": {"eV": 5.7, "percent_on_the_guest": 0}}}}, "DD-RSH-CAM": {"moments_and_shares": "Hirshfeld's and Voronoi's, in our DFT code", "nearest_atoms_of_the_replaced_atom_Å": {"O": [2.05, 2.06, 2.13, 2.15, 2.16, 2.26, 2.28]}, "by_charge": {"+4": {"is_settled": false, "nearest_atoms_Å": {"O": [1.9, 1.92, 2.09, 2.2, 2.67, 2.67, 2.79]}, "guest_off_its_site_Å": 0.88, "largest_move_of_a_host_atom_Å": 1.54, "the_cell's_moment_μB": 0, "highest_filled_orbital": {"eV": -0.07, "percent_on_the_guest": 0}, "lowest_empty_orbital": {"eV": 6.18, "percent_on_the_guest": 4}}, "+2": {"nearest_atoms_Å": {"O": [1.95, 1.98, 2.02, 2.04, 2.06, 2.66, 2.7]}, "guest_off_its_site_Å": 0.81, "largest_move_of_a_host_atom_Å": 1.63, "the_cell's_moment_μB": 0, "highest_filled_orbital": {"eV": -0.11, "percent_on_the_guest": 0}, "lowest_empty_orbital": {"eV": 6.5, "percent_on_the_guest": 1}}, "+1": {"nearest_atoms_Å": {"O": [2.0, 2.04, 2.04, 2.05, 2.21, 2.36, 2.6]}, "guest_off_its_site_Å": 0.55, "largest_move_of_a_host_atom_Å": 1.45, "the_cell's_moment_μB": 1, "moment_on_the_guest_μB": 0.0, "highest_filled_orbital": {"eV": -0.04, "percent_on_the_guest": 0}, "lowest_empty_orbital": {"eV": 4.41, "percent_on_the_guest": 1}}, "0": {"nearest_atoms_Å": {"O": [2.0, 2.01, 2.09, 2.17, 2.37, 2.41, 2.44]}, "guest_off_its_site_Å": 0.31, "largest_move_of_a_host_atom_Å": 0.89, "the_cell's_moment_μB": 0, "highest_filled_orbital": {"eV": 0.13, "percent_on_the_guest": 1}, "lowest_empty_orbital": {"eV": 6.62, "percent_on_the_guest": 0}}, "-2": {"nearest_atoms_Å": {"O": [2.0, 2.04, 2.18, 2.2, 2.32, 2.41, 2.55]}, "guest_off_its_site_Å": 0.13, "largest_move_of_a_host_atom_Å": 0.2, "the_cell's_moment_μB": 0, "highest_filled_orbital": {"eV": 0.02, "percent_on_the_guest": 0}, "lowest_empty_orbital": {"eV": 6.79, "percent_on_the_guest": 0}}}}}, "structure": {"host": {"relaxed_in": "r²SCAN", "relaxed_by": "our DFT code", "cell": {"a": 5.133, "b": 5.204, "c": 5.312, "alpha": 89.89, "beta": 80.57, "gamma": 89.85}, "sites": [["Hf", "2i", 0.2229, 0.4587, 0.2084], ["Zr", "2i", 0.2246, 0.0427, 0.7095], ["O", "2i", 0.0505, 0.7554, 0.9784], ["O", "2i", 0.052, 0.7403, 0.4782], ["O", "2i", 0.4289, 0.167, 0.3435], ["O", "2i", 0.4318, 0.3345, 0.8447]], "starting_structure": "an ordered model of a disordered alloy, made by putting other elements into a structure from the Materials Project or the Crystallography Open Database and relaxing it with the learned potential PET-OMat"}, "defect_in_r²SCAN": {"supercell_vectors_Å": [[-6.006, 5.199, -5.218], [-6.042, -5.209, -5.214], [-3.35, 0.023, 10.493]], "the_16_nearest_atoms_from_the_guest_by_charge_Å": {"+2": [["O", 0.07, -1.42, 1.34], ["O", -0.86, 1.33, -1.2], ["O", 1.9, 0.47, -0.47], ["O", -0.36, 1.25, 1.57], ["O", -0.38, -1.49, -1.36], ["O", 2.11, 1.61, 0.38], ["O", 1.7, 0.9, -1.9], ["O", -2.65, -1.0, -0.44], ["Hf", -1.44, -2.52, 0.31], ["Zr", -1.95, -0.37, -2.34], ["Hf", -1.42, 2.74, 0.31], ["Zr", -0.97, -0.32, 2.94], ["O", -3.12, 1.61, 0.65], ["O", -2.23, -1.78, 2.19], ["Hf", 0.3, 2.38, -2.71], ["Hf", 1.16, 2.31, 2.52]], "+1": [["O", 1.96, 0.19, 0.35], ["O", -1.2, 1.29, -0.97], ["O", -0.68, -1.52, -1.17], ["O", -0.23, -1.4, 1.48], ["O", -0.58, 1.24, 1.72], ["O", 1.19, 0.73, -1.87], ["O", 1.94, 1.48, 0.78], ["Hf", -1.74, -2.5, 0.49], ["Zr", -2.22, -0.34, -2.13], ["O", -2.95, -0.99, -0.24], ["Hf", -1.7, 2.7, 0.5], ["Zr", -1.25, -0.29, 3.08], ["Hf", 0.08, 2.28, -2.51], ["Zr", 2.92, -0.19, -2.21], ["Hf", 0.9, 2.31, 2.73], ["O", 1.8, -1.84, -2.76]], "0": [["O", -0.67, -1.25, 1.41], ["O", 1.79, -0.84, -0.38], ["O", 1.11, 1.78, -0.19], ["O", -1.12, -1.31, -1.29], ["O", -1.58, 1.41, -1.11], ["O", 1.08, 1.37, -1.65], ["O", -1.02, 1.42, 1.66], ["Hf", -2.2, -2.29, 0.38], ["Zr", 2.54, -0.19, -2.19], ["Zr", -1.73, -0.13, 2.99], ["Zr", -2.66, -0.17, -2.25], ["Hf", -2.11, 2.82, 0.37], ["O", 2.18, -1.68, 2.28], ["O", -3.45, -0.89, -0.41], ["O", 1.22, -1.54, -3.0], ["Hf", -0.48, 2.49, -2.62]], "-1": [["O", 1.76, -0.92, -0.2], ["O", -0.72, -1.3, 1.51], ["O", 1.16, 1.63, 0.81], ["O", 0.71, 0.87, -1.86], ["O", -1.18, -1.45, -1.15], ["O", -1.67, 1.32, -0.91], ["O", -1.23, 1.37, 1.85], ["Zr", 2.38, -0.25, -2.08], ["Hf", -2.25, -2.38, 0.53], ["Zr", -2.7, -0.24, -2.07], ["Hf", -0.49, 2.32, -2.5], ["Hf", -2.21, 2.72, 0.52], ["O", 1.21, -1.78, -2.82], ["Zr", -1.8, -0.22, 3.1], ["O", -3.47, -0.91, -0.18], ["Hf", 0.37, 2.37, 2.74]], "-2": [["O", 1.68, -1.07, -0.28], ["O", 1.04, 1.59, 0.75], ["O", -0.8, -1.43, 1.46], ["O", 0.63, 0.71, -1.99], ["O", -1.75, 1.19, -0.99], ["O", -1.27, -1.6, -1.22], ["O", -1.35, 1.21, 1.78], ["Zr", 2.3, -0.4, -2.16], ["Hf", 0.33, 2.19, 2.61], ["Hf", -0.57, 2.17, -2.58], ["Hf", -2.32, -2.51, 0.46], ["Hf", -2.28, 2.58, 0.45], ["Zr", -2.76, -0.38, -2.14], ["Zr", -1.89, -0.36, 3.05], ["O", 2.04, -1.92, 2.35], ["O", 1.13, -1.94, -2.91]]}}}, "notes": {"on all the methods": ["Charges from +4 to −4 were calculated, in a supercell of 72 atoms whose images lie 9.5 Å apart. There, at one mean-value k-point, away from Γ, VASP relaxed 162 defect structures with PBEsol, and then, with r²SCAN, the best at each charge that the defect held. A relaxation stops, often at its first step in the second functional, once it is predicted to gain under 4 meV more in the first or 8 meV in the second (16 after its first step), and that gain is counted. One that runs out of steps may have up to 50 meV left. The size correction (after Kumagai and Oba) uses a static permittivity of 16 to 21 by axis. Of the structures in PBEsol, 52 began from random distortions, at charges of +3, +2, +1, 0 and −2, and 33 of these came to no usable end. Where PBEsol left other forms near the best there, the lowest few were relaxed in r²SCAN too. Last, nine in PBEsol began from the best structure of a nearby charge. That stage found no clearly lower state that is counted.", "Only the nearest neighbours are listed, so longer bonds may be left out.", "Every value leaves out spin–orbit coupling, which in r²SCAN hardly changes the host's gap.", "The host was relaxed with its symmetry kept. On a coarser k-mesh that both codes took, VASP's gap with the supercell's PAW files differs from our DFT code's in HSE06 by −0.027 eV (−0.5%), and in DD-RSH-CAM by −0.047 eV (−0.7%). The conduction-band bottom is set by our DFT code's gap, so depths below it from VASP's cells would change by as much against VASP's own.", "DD-RSH-CAM's share of exact exchange comes from the electronic permittivity in r²SCAN, and wasn't made self-consistent. Fitted to the screening in the random-phase approximation on r²SCAN's bands, its inverse range is 1.49 Å⁻¹.", "The search can still miss a lower structure. In 91 settled defects of a random sample, twelve further random starting structures at each charge that they held lowered the least energy at some Fermi level by over 0.1 eV in 11, in r²SCAN's first supercell. The median of those falls was 0.4 eV (17% of the gap), and the largest 1.9 eV. Counting unstable charges too, 27 of 424 states fell by over 0.1 eV. This record's values include no such further random structures.", "To scale any error here, 0.1 eV is 1.9% of this crystal's gap in HSE06. The tests and other runs of ours that the methods' notes cite mostly used earlier builds of the programs."], "on r²SCAN": ["Aligned by the mean electrostatic potential, HSE06's valence-band top lies 0.70 eV below r²SCAN's, and its conduction-band bottom 0.39 eV above r²SCAN's, whose gap is 4.29 eV with the supercell's settings. Unless it is said below, a deep level stays put while those edges move, so its depth changes by that edge's shift.", "With r²SCAN, VASP also relaxed the states that are stable or nearly so in a larger supercell, of 144 atoms whose images lie 12.4 Å apart, and corrected them likewise. That changed their energies by +0.05 eV at +2, +0.04 eV at +1, +0.06 eV at 0, +0.02 eV at −1 with the hole trapped and +0.05 eV at −2. The results include those changes, while the structures and the relaxation that follows a capture are the first cell's. Any other charge takes the change of the nearest one that was repeated without a trapped carrier. Counting from the valence-band top, the first cell alone gave (+2/+1) at 0.75 eV; (+1/0) at 0.92 eV; (0/−1) at 1.21 eV; (−1/−2) at 1.25 eV.", "At the level (−1/−2) the hole is localised on a single O (one with 2 Hf and 1 Zn neighbours). Its energy is taken from the orbital that it empties, in the distorted cell with that orbital filled, since r²SCAN would spread it out, and moves with the valence-band top from r²SCAN to HSE06.", "At a charge of −2, it has 6 O at 2.01 to 2.38 Å, where Zr had 7 O at 2.05 to 2.27 Å (of which 1 O is now 2.54 Å away). At a charge of 0, it has 7 O at 2.00 to 2.41 Å, where Zr had 7 O at 2.05 to 2.27 Å, and lies 0.3 Å off the site, and one O atom has moved 0.9 Å off its site, and two O have formed a bond of 1.52 Å. At a charge of +1, with one unpaired electron and 79% of the atoms' spin on two O, it has 6 O at 2.00 to 2.34 Å, where Zr had 7 O at 2.05 to 2.27 Å (of which 1 O is now 2.56 Å away), and lies 0.5 Å off the site, and one O atom has moved 1.3 Å off its site, and two O have formed a bond of 1.36 Å. At a charge of +2, it has 5 O at 1.95 to 2.05 Å, where Zr had 7 O at 2.05 to 2.27 Å (of which 2 O are now 2.68 to 2.71 Å away), and lies 0.8 Å off the site, and one O atom has moved 1.6 Å off its site, and two O have formed a bond of 1.44 Å. At a charge of −1 the defect has the localised hole. 76% of its orbital is on one O. The O's 2 bonds to Hf, of 2.00 to 2.08 Å, lengthen by between 0.14 and 0.17 Å, and its bond to Zn, of 2.04 Å, lengthens by 0.11 Å.", "At a charge of −1 the defect can capture an electron from the conduction-band bottom, which frees 4.10 eV. The atoms then move, by 3.0 amu^½ Å in mass-weighted distance, and give 1.22 eV to phonons, so the emission peaks at 2.88 eV. Of that relaxation, 0.36 eV is the correction for the cell's size, mostly for the ions' polarisation beyond it. The motion and its forces are only those within the cell. By the forces that set off that motion, the phonons' mean energy is 48 meV, and so the Huang–Rhys factor is 26. That makes the band 0.57 eV wide at half its height in the cold, and 0.67 eV at 300 K. The two states' parabolas cross 1.7 eV up, which is the classical barrier to capture without light. Any error in HSE06's gap passes into these energies. Stiff modes rule the phonons' mean energy, so the Huang–Rhys factor is a lower bound. The electron is taken from its band's edge, though by this method it first traps itself in this crystal, by 0.17 eV, which would lower the zero-phonon line by as much. In our tests of an earlier version of this method in GaN, emission peaks were 0.15 to 0.9 eV too low, or 4 to 26% of its gap.", "These further numbers aren't settled. A state at a charge of +3 isn't counted, since this method can't put a further, loosely held hole on the same footing as the trapped first one. If it is counted, then by r²SCAN's own states, at +4, +3, +2, +1, 0, −1 and −2, without the trapped one, (+3/+2) lies 0.39 eV above the valence-band top.", "By this method a hole also traps itself in the perfect crystal, by 0.35 eV, so no more than the rest of its depth binds it to the defect.", "O₂ is taken as no richer than at 1000 K and 1 bar, and all else is at 0 K. With the Fermi level less than 2.29 eV below the conduction-band bottom its energy is below zero, so it would form until it had pushed the Fermi level back.", "The charges +1, 0 and −1 are stable by 0.11 eV at most, which is within this method's error, so they may not all be stable. HSE06 often makes so wide a gap too narrow, by a few tenths of an eV or, in the widest, by over 2 eV, so levels may lie further from one edge or both than is given, and one just inside the true gap may be missed. The edges' error also passes into the formation energies of charged states, and of those with a shallow or localised carrier.", "At a charge of +2, some of the holes are in a bond between the host's own O atoms. In r²SCAN the lowest such bond that we found in the perfect crystal, calculated likewise, has its own level (+2/0) 0.42 eV above the valence-band top. To move two of the defect's holes into one far away would cost 0.84 eV at +2. The perfect crystal wasn't tried with several such bonds, which may attract each other, so a level at which a second one forms may still be the host's.", "The chemical potentials rest on energies at 0 K in r²SCAN, by our DFT code, of the elements, the host and any competing phases, each relaxed within its symmetry and searched for lower magnetic states in small cells. Those phases were picked from lists of known and predicted crystals by earlier calculations and learned potentials' estimates, so one may have been missed. Unmeasured cells that seem to be only the host with a little of the guest weren't counted.", "Between the charges +2 and +1 this Zn's Bader charge changes by only 0.02 e, so the carriers that make that difference probably lie mostly on the host's atoms.", "Between the charges +1 and 0 this Zn's Bader charge changes by only 0.02 e, so the carriers that make that difference probably lie mostly on the host's atoms.", "Between the charges 0 and −2 this Zn's Bader charge changes by only 0.01 e, so the carriers that make that difference probably lie mostly on the host's atoms.", "This Zn has no valence electron left to give once the defect's charge is −2, so at 0 and +2 the further holes are on the host's atoms."], "on HSE06": ["Our DFT code then relaxed the perfect cell and nine of the defect's structures in HSE06, on the same lattice. The perfect cell's atoms moved by up to 0.02 Å, which gained 0.10 eV, and the defect's structures were given the same moves beforehand. The valence-band top and the gap of 5.45 eV are HSE06's by our DFT code for the crystal's own cell, whose atoms were relaxed likewise, but on a k-mesh and with its symmetry kept. That widened the gap by 0.07 eV.", "At each structure's end our DFT code searched for a lower electronic state, with the net spin free. The atoms were held in that search, so it can miss a state that is lower only once they have moved. For the states that count it found none more than 0.03 eV lower.", "At a charge of +4 the defect was also relaxed from the structure and spin that it has in DD-RSH-CAM, which gave the state that counts, whose gain on relaxing is from there.", "With r²SCAN, VASP also relaxed the states that are stable or nearly so in a larger supercell, of 144 atoms whose images lie 12.4 Å apart, and corrected them likewise. That changed their energies by +0.05 eV at +2, +0.04 eV at +1, +0.06 eV at 0, +0.02 eV at −1 and +0.05 eV at −2. HSE06 wasn't run in that cell, and its energies at those charges are given the same changes. Any other charge takes the change of the nearest one that was repeated without a trapped carrier. Where its own hole is spread and not trapped, that state takes the change of the one without it.", "As the Fermi level rises through the gap, the defect's charge goes from +2 to +1, then 0, then −2. (+2/+1) lies 0.99 eV above the valence-band top and 4.46 eV below the conduction-band bottom. (+1/0) lies 1.06 eV above the valence-band top and 4.39 eV below the conduction-band bottom. (0/−2) lies 1.38 eV above the valence-band top and 4.07 eV below the conduction-band bottom. It takes more than one electron at once (negative U), and there the charge −1 lies 0.33 eV higher.", "Counting from the valence-band top, the study from r²SCAN's energies, in HSE06's gap of 5.38 eV on r²SCAN's structure, has (+2/+1) at 0.74 eV; (+1/0) at 0.94 eV; (0/−1) at 1.17 eV; (−1/−2) at 1.28 eV. That study's energy at a charge of −1 isn't plain r²SCAN's, whose self-interaction tends to spread a carrier. The trapped hole's energy is taken from its orbital, as calculated in the same structure without that carrier.", "At a charge of −2, it has 6 O at 2.00 to 2.38 Å, where Zr had 7 O at 2.04 to 2.27 Å (of which 1 O is now 2.54 Å away). At a charge of 0, it has 7 O at 2.00 to 2.42 Å, where Zr had 7 O at 2.04 to 2.27 Å, and lies 0.3 Å off the site, and one O atom has moved 0.9 Å off its site, and two O have formed a bond of 1.47 Å. At a charge of +1, with one unpaired electron and 87% of the atoms' spin on two O, it has 6 O at 2.01 to 2.36 Å, where Zr had 7 O at 2.04 to 2.27 Å (of which 1 O is now 2.59 Å away), and lies 0.5 Å off the site, and one O atom has moved 1.4 Å off its site, and two O have formed a bond of 1.30 Å. At a charge of +2, it has 5 O at 1.95 to 2.05 Å, where Zr had 7 O at 2.04 to 2.27 Å (of which 2 O are now 2.68 Å away), and lies 0.8 Å off the site, and one O atom has moved 1.6 Å off its site, and two O have formed a bond of 1.39 Å.", "At a charge of +4 it can rearrange, but the best such structure that was found misses being stable by 0.14 eV where it comes nearest: it has 4 O at 1.88 to 2.22 Å, where Zr had 7 O at 2.04 to 2.27 Å (of which 3 O are now 2.73 to 2.94 Å away), and lies 0.9 Å off the site, and one O atom has moved 1.6 Å off its site, and two O have formed a bond of 1.40 Å.", "The defect's own relaxation in HSE06 gained 0.07 eV at +4, 0.07 eV at +3, 0.10 eV at +2, 0.10 eV at +1, 0.03 eV at 0, 0.02 eV at −1 and 0.01 eV at −2. With self-interaction taken out, the study in r²SCAN traps a hole 1.28 eV from the valence-band top, at a charge of −1. Methods can differ by half an eV or more on such a carrier, even on one structure.", "The following capture's numbers are only for information, and aren't settled, since one of its two states isn't counted as stable. At a charge of 0 the defect can capture an electron from the conduction-band bottom, which frees 3.75 eV. The atoms then move, by 6.1 amu^½ Å in mass-weighted distance, and give 3.94 eV to phonons, which is more than that, so it gives off no light. Of that relaxation, 0.28 eV is the correction for the cell's size, mostly for the ions' polarisation beyond it. The motion and its forces are only those within the cell. By the forces that set off that motion, the phonons' mean energy is 44 meV, and so the Huang–Rhys factor is 90. The two states' parabolas cross 0.00 eV up, which is the classical barrier to capture without light. Any error in HSE06's gap passes into these energies. This capture is at the level (0/−1), 1.70 eV above the valence-band top and 3.75 eV below the conduction-band bottom. That isn't among the levels above, since the state at a charge of −1 misses being stable by 0.33 eV where it comes nearest. In that state, with one unpaired electron and 82% of the atoms' spin on one O, it has 6 O at 1.99 to 2.30 Å, where Zr had 7 O at 2.04 to 2.27 Å (of which 1 O is now 2.62 Å away).", "The charge +1 is stable by only 0.04 eV, which is within this method's error, so it may not be stable at all. HSE06 often makes so wide a gap too narrow, by a few tenths of an eV or, in the widest, by over 2 eV, so levels may lie further from one edge or both than is given, and one just inside the true gap may be missed.", "The search can miss holes that are trapped on separate anions, and the hybrid was given a further start for them only where its notes say so, on one choice of atoms. So a state with several holes may lie lower than any here, by some tenths of an eV or more, which would move or add levels on the valence band's side.", "At a charge of +2, some of the holes are in a bond between the host's own O atoms. In HSE06 the lowest such bond that we found in the perfect crystal, calculated likewise, has its own level (+2/0) 0.58 eV above the valence-band top. To move two of the defect's holes into one far away would cost 0.89 eV at +2. The perfect crystal wasn't tried with several such bonds, which may attract each other, so a level at which a second one forms may still be the host's.", "This Zn has no valence electron left to give once the defect's charge is −2, so at 0 and +2 the further holes are on the host's atoms."], "on DD-RSH-CAM": ["Our DFT code then relaxed the perfect cell and eight of the defect's structures in DD-RSH-CAM, on the same lattice. The perfect cell's atoms moved by up to 0.06 Å, which gained 0.20 eV, and the defect's structures were given the same moves beforehand. The valence-band top and the gap of 6.53 eV are DD-RSH-CAM's by our DFT code for the crystal's own cell, whose atoms were relaxed likewise, but on a k-mesh and with its symmetry kept. That widened the gap by 0.14 eV. DD-RSH-CAM's share of exact exchange falls from 100% at short range to 21% at long range, which is the inverse of the crystal's electronic permittivity, and is half way between at 0.3 Å. Where a band edge is made of d levels whose shell isn't full, DD-RSH-CAM's gap can be far too wide: by 1 to 3 eV in the monoxides from MnO to NiO (Liu et al., 2020, J. Phys.: Condens. Matter 32, 015502). In our tests it is 0.7 eV too wide in TiO₂, whose shell is empty, and in LiCoO₂, whose cobalt has no moment, it is 6.5 eV where HSE06 gives 4.2.", "At a charge of +4, some of the holes are in a bond between the host's own O atoms. In DD-RSH-CAM the lowest such bond that we found in the perfect crystal, calculated likewise, has its own level (+2/0) 1.29 eV above the valence-band top. The defect's state in DD-RSH-CAM lies 1.57 eV higher than it would with such holes in such bonds far away (by that bond's energy in the first supercell), so they are taken as the host's, and that method counts no charge from +4 up. Whether a charge more positive than +2 is stable isn't known.", "At each structure's end our DFT code searched for a lower electronic state, with the net spin free. The atoms were held in that search, so it can miss a state that is lower only once they have moved. For the states that count it found none more than 0.03 eV lower.", "With r²SCAN, VASP also relaxed the states that are stable or nearly so in a larger supercell, of 144 atoms whose images lie 12.4 Å apart, and corrected them likewise. That changed their energies by +0.05 eV at +2, +0.04 eV at +1, +0.06 eV at 0, +0.02 eV at −1 and +0.05 eV at −2. DD-RSH-CAM wasn't run in that cell, and its energies at those charges are given the same changes. Any other charge takes the change of the nearest one that was repeated without a trapped carrier. Where its own hole is spread and not trapped, that state takes the change of the one without it.", "As the Fermi level rises through the gap, the defect's charge seems to go from +4 to +2, then +1, then 0, then −2. (+4/+2) isn't settled, and came out 0.54 eV above the valence-band top and 5.99 eV below the conduction-band bottom. It takes more than one electron at once (negative U), and there the charge +3 lies 0.14 eV higher. (+2/+1) lies 1.69 eV above the valence-band top and 4.84 eV below the conduction-band bottom. (+1/0) lies 1.84 eV above the valence-band top and 4.68 eV below the conduction-band bottom. (0/−2) lies 2.08 eV above the valence-band top and 4.45 eV below the conduction-band bottom. It takes more than one electron at once (negative U), and there the charge −1 lies 0.11 eV higher.", "Counting from the valence-band top, the study from r²SCAN's energies, in HSE06's gap of 5.4 eV, has (+2/+1) at 0.74 eV; (+1/0) at 0.94 eV; (0/−1) at 1.17 eV; (−1/−2) at 1.28 eV. That puts (+2/+1) 4.64 eV, (+1/0) 4.44 eV, (0/−1) 4.21 eV and (−1/−2) 4.10 eV below HSE06's conduction-band bottom. That study's energy at a charge of −1 isn't plain r²SCAN's, whose self-interaction tends to spread a carrier. The trapped hole's energy is taken from its orbital, as calculated in the same structure without that carrier.", "At a charge of −2, it has 6 O at 2.00 to 2.41 Å, where Zr had 7 O at 2.04 to 2.28 Å (of which 1 O is now 2.55 Å away). At a charge of 0, it has 7 O at 2.00 to 2.44 Å, where Zr had 7 O at 2.04 to 2.28 Å, and lies 0.3 Å off the site, and one O atom has moved 0.9 Å off its site, and two O have formed a bond of 1.46 Å. At a charge of +1, with one unpaired electron and 90% of the atoms' spin on two O, it has 6 O at 2.00 to 2.36 Å, where Zr had 7 O at 2.04 to 2.28 Å (of which 1 O is now 2.60 Å away), and lies 0.6 Å off the site, and one O atom has moved 1.5 Å off its site, and two O have formed a bond of 1.28 Å. At a charge of +2, it has 5 O at 1.95 to 2.06 Å, where Zr had 7 O at 2.04 to 2.28 Å (of which 2 O are now 2.66 to 2.70 Å away), and lies 0.8 Å off the site, and one O atom has moved 1.6 Å off its site, and two O have formed a bond of 1.38 Å. At a charge of +4, it has 4 O at 1.90 to 2.20 Å, where Zr had 7 O at 2.04 to 2.28 Å (of which 3 O are now 2.67 to 2.90 Å away), and lies 0.9 Å off the site, and one O atom has moved 1.5 Å off its site, and two O have formed a bond of 1.39 Å.", "The defect's own relaxation in DD-RSH-CAM gained 2.80 eV at +4, 0.30 eV at +3, 0.20 eV at +2, 0.25 eV at +1, 0.05 eV at 0, 0.04 eV at −1 and 0.01 eV at −2. With self-interaction taken out, the study in r²SCAN traps a hole 1.28 eV from the valence-band top, at a charge of −1. Methods can differ by half an eV or more on such a carrier, even on one structure.", "The following capture's numbers are only for information, and aren't settled, since one of its two states isn't counted as stable. At a charge of 0 the defect can capture an electron from the conduction-band bottom, which frees 4.34 eV. The atoms then move, by 6.0 amu^½ Å in mass-weighted distance, and give 4.32 eV to phonons, so the emission peaks at 0.02 eV. Of that relaxation, 0.28 eV is the correction for the cell's size, mostly for the ions' polarisation beyond it. The motion and its forces are only those within the cell. By the forces that set off that motion, the phonons' mean energy is 36 meV, and so the Huang–Rhys factor is 119. That makes the band 0.93 eV wide at half its height in the cold, and 1.20 eV at 300 K. The two states' parabolas cross 0.00 eV up, which is the classical barrier to capture without light. Any error in DD-RSH-CAM's gap passes into these energies. This capture is at the level (0/−1), 2.19 eV above the valence-band top and 4.34 eV below the conduction-band bottom. That isn't among the levels above, since the state at a charge of −1 misses being stable by 0.11 eV where it comes nearest. In that state, with one unpaired electron and 87% of the atoms' spin on one O, it has 6 O at 1.99 to 2.29 Å, where Zr had 7 O at 2.04 to 2.28 Å (of which 1 O is now 2.64 Å away), and lies 0.3 Å off the site.", "The charge +1 is stable by only 0.08 eV, which is within this method's error, so it may not be stable at all.", "The search can miss holes that are trapped on separate anions, and the hybrid was given a further start for them only where its notes say so, on one choice of atoms. So a state with several holes may lie lower than any here, by some tenths of an eV or more, which would move or add levels on the valence band's side.", "At a charge of +2, some of the holes are in a bond between the host's own O atoms. In DD-RSH-CAM the lowest such bond that we found in the perfect crystal, calculated likewise, has its own level (+2/0) 1.29 eV above the valence-band top. To move two of the defect's holes into one far away would cost 0.95 eV at +2. The perfect crystal wasn't tried with several such bonds, which may attract each other, so a level at which a second one forms may still be the host's.", "This Zn has no valence electron left to give once the defect's charge is −2, so at 0, +2 and +4 the further holes are on the host's atoms."]}, "run_times": ["HSE06 single point, with a search for lower states, in our DFT code (72 atoms): 23 s on one H200.", "HSE06 relaxation, with a search for lower states, in our DFT code (72 atoms): 20 s on one H200.", "HSE06 band edges of the host in our DFT code (12 atoms): 26 s on 16 vCPUs (AMD EPYC).", "HSE06 relaxation of the host's own cell in our DFT code (12 atoms): 180 s on 8 vCPUs (Intel Xeon).", "HSE06 band edges of the host in our DFT code (12 atoms): 40 s on 8 vCPUs (AMD EPYC).", "HSE06 relaxation, with a search for lower states, in our DFT code, 9 runs (72 atoms): 581 to 4,674 s each on 8 vCPUs (AMD EPYC, Intel Xeon).", "DD-RSH-CAM single point, with a search for lower states, in our DFT code (72 atoms): 27 s on one H200.", "DD-RSH-CAM relaxation, with a search for lower states, in our DFT code (72 atoms): 22 s on one H200.", "DD-RSH-CAM band edges of the host in our DFT code (12 atoms): 32 s on 16 vCPUs (AMD EPYC).", "DD-RSH-CAM relaxation of the host's own cell in our DFT code (12 atoms): 278 s on 8 vCPUs (Intel Xeon).", "DD-RSH-CAM band edges of the host in our DFT code (12 atoms): 132 s on 8 vCPUs (AMD EPYC).", "DD-RSH-CAM relaxation, with a search for lower states, in our DFT code, 9 runs (72 atoms): 1,055 to 8,636 s each on 8 vCPUs (AMD EPYC, Intel Xeon).", "HSE06 single point, with a search for lower states, in our DFT code (72 atoms): 2,106 s on 8 vCPUs (Intel Xeon).", "DD-RSH-CAM single point, with a search for lower states, in our DFT code (72 atoms): 2,373 s on 8 vCPUs (Intel Xeon).", "HSE06 single point of a reference in our DFT code, 2 runs (2 atoms): 28 to 41 s each on 8 vCPUs (AMD EPYC).", "r²SCAN single point, with a search for lower states, in our DFT code, 6 runs (72 atoms): 43 to 363 s each on 8 vCPUs (AMD EPYC, Intel Xeon).", "r²SCAN single point of a reference in our DFT code, 2 runs (2 atoms): 6 to 8 s each on 8 vCPUs (AMD EPYC).", "G₀W₀ of the host in our DFT code (12 atoms): 14 s on 16 vCPUs (AMD EPYC).", "G₀W₀ of a doped supercell in our DFT code, 2 runs (72 atoms): 118 to 174 s each on 16 vCPUs (Intel Xeon)."]}